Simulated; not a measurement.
{"series": "Oxygen vacancies in amorphous In–Sn oxides", "what_changes": "Sn's share of the cations, with the O that keeps every cation fully oxidised, and the cells' size and rate of cooling where the members' names differ in them. Size alone can do as much as a cation, since In-rich cells of 60 metal atoms quenched 2 to 3% denser than those of 72. Films of In, Ga and Zn alone, but for In₂O₃ in its smaller cells, were quenched by another version of the learned potential", "about": "These values are gathered from the members' own records, and the series may have further members that aren't given here. A pair of members is compared in the methods that have both. The methods disagree on it if two put it in opposite orders, each by more than any stated margin, and it's otherwise too close to tell if one is within that margin. Signs are counted likewise. A percentage is null where the mean size is within the margin. Agreement between methods doesn't show that they're right.", "quantities": [{"quantity": "the share of sites that aren't at charge +2 with the Fermi level at the conduction edge, before any hop, in %", "methods_and_checks": ["Plane-wave PAW DFT, in periodic amorphous cells of 52 to 72 metal atoms that a learned potential quenched and r²SCAN relaxed. r²SCAN found the structures, and the hybrids are single points there. DD-PBE0 has 1/ε∞ of exact exchange, and HISS is a double range-separated hybrid. \"HSE06, relaxed\" is no single point, but has each structure converged again in HSE06. At each charge DFT relaxed starting structures about the site, and for a full shell that stayed there a learned potential proposed more. The lowest form at the site was taken, which needn't be the lowest in the cell. Where hops were searched, it then settled, step by step, into any lower minimum that it reaches with its electrons kept, either over less than 0.2 eV or, if that minimum is no hop away, by a way no higher than its lowest hop. Values are for the settled form unless they say otherwise. A vacancy lies at that O site of the perfect film which is left over when all O are matched to those by the least movement, so it can move while trapped electrons stay on some of the same metals. An ionised one often settles at another site, and its main level then includes that move. Annealing, which wasn't done, would let an ionised one find lower sites and the glass close up further about it, and so raise its levels. Where no other start held two electrons, some moved metals or an O by 1 to 3 Å to make room for them, and how fast such a form arises is unknown. A formation energy has the Fermi level at the conduction edge, counts O from ½O₂ and H from ½H₂ at rest, and has Kumagai and Oba's correction for a charge's images. A level (q/q′) is the Fermi level at which those charges tie. Levels are counted from the same method's conduction edge in the perfect cell, with its atoms at rest, so a negative one is in the gap and a positive one in the band. A site that traps nothing in r²SCAN counts as a donor in the hybrids too, in which no search was made. A random sample of defects was repeated, across some tens of amorphous oxides of In or Sn with various other cations. From each method's conduction edge, 136 levels lay on average 0.53 eV higher in r²SCAN than in the RPA with G₀W₀'s edge, and 0.38 higher in HSE06 (20 and 14% of G₀W₀'s gap). DD-PBE0's and HISS's differed from the RPA's by 2 and 4% of it (root mean squares), though their gaps are 19 and 23% wider. None of those was a one-electron level, or that of a hydroxyl's own search. Shallow forms may ionise in a larger cell. Nothing that this method gives for defects in this film has been checked against measurements. Against six measured amorphous oxides with Sn or Mg, HSE06's gaps were on average 31% too narrow, and HISS's and DD-PBE0's 12 and 15% off (root mean squares). What follows is of the same method in oxides of In, Ga and Zn alone. We found no measured thermodynamic level or formation energy of this defect in an amorphous film, so those and their trends with composition are unchecked. In crystalline ZnO, each method makes the vacancy deep, with no stable +1 charge, as is observed. Its filled level's depth there was 32% (1.0 eV) less than its absorption peak's energy in HSE06, which misses our bar of 0.8 eV, and 9 to 11% less in DD-PBE0 and HISS. With no bar set, 53 neutral vacancies' filled levels in amorphous InGaZnO₄ were compared with the mean optical depths of states in two sorts of transistor, which were put down to vacancies only by comparison with DFT. On average HSE06's were 17 and 31% too shallow, DD-PBE0's 36 and 13% too deep, and HISS's within 15%. HSE06's gap of amorphous InGaZnO₄ is 21% under measured ones, and DD-PBE0's and HISS's are 8 to 9% over."], "members": [{"member": "In₂O₃, in cells of 150 atoms, cooled at 30 K/ps", "note": "Of 24 sites.", "r²SCAN": 0.0, "HSE06": 0.0, "DD-PBE0": 0.0, "HISS": 0.0}, {"member": "In:Sn = 9:1, in cells of 153 atoms, cooled at 30 K/ps", "note": "Of 24 sites.", "r²SCAN": 0.0, "HSE06": 0.0, "DD-PBE0": 4.0, "HISS": 4.0}, {"member": "In:Sn = 5:1, in cells of 155 atoms, cooled at 30 K/ps", "note": "Of 24 sites.", "r²SCAN": 0.0, "HSE06": 0.0, "DD-PBE0": 0.0, "HISS": 4.0}, {"member": "In:Sn = 1:1, in cells of 154 atoms, cooled at 30 K/ps", "note": "Of 12 sites.", "r²SCAN": 0.0, "HSE06": 17.0, "DD-PBE0": 58.0, "HISS": 50.0}, {"member": "SnO₂, in cells of 156 atoms, cooled at 30 K/ps", "note": "Of 24 sites.", "r²SCAN": 4.0, "HSE06": 8.0, "DD-PBE0": 29.0, "HISS": 33.0}], "agreement": {"margin": 20.0, "all methods": {"on_each_member's_sign": {"agree": 0, "disagree": 0, "too_close_to_tell": 5}, "on_each_pair's_order": {"agree": 0, "disagree": 0, "too_close_to_tell": 10}}, "HSE06 against r²SCAN": {"on_each_member's_sign": {"agree": 0, "disagree": 0, "too_close_to_tell": 5}, "on_each_pair's_order": {"agree": 0, "disagree": 0, "too_close_to_tell": 10}, "mean_difference": 4.2, "mean_absolute_difference_as_percent_of_the_mean_size": null, "mean_absolute_difference_in_changes_between_members_as_percent_of_their_mean_size": null}, "DD-PBE0 against r²SCAN": {"on_each_member's_sign": {"agree": 0, "disagree": 0, "too_close_to_tell": 5}, "on_each_pair's_order": {"agree": 0, "disagree": 0, "too_close_to_tell": 10}, "mean_difference": 17.4, "mean_absolute_difference_as_percent_of_the_mean_size": null, "mean_absolute_difference_in_changes_between_members_as_percent_of_their_mean_size": null}, "HISS against r²SCAN": {"on_each_member's_sign": {"agree": 0, "disagree": 0, "too_close_to_tell": 5}, "on_each_pair's_order": {"agree": 0, "disagree": 0, "too_close_to_tell": 10}, "mean_difference": 17.4, "mean_absolute_difference_as_percent_of_the_mean_size": null, "mean_absolute_difference_in_changes_between_members_as_percent_of_their_mean_size": null}}}, {"quantity": "the mean over sites of the level (+2/0) from the conduction edge, in eV", "methods_and_checks": ["Plane-wave PAW DFT, in periodic amorphous cells of 52 to 72 metal atoms that a learned potential quenched and r²SCAN relaxed. r²SCAN found the structures, and the hybrids are single points there. DD-PBE0 has 1/ε∞ of exact exchange, and HISS is a double range-separated hybrid. \"HSE06, relaxed\" is no single point, but has each structure converged again in HSE06. At each charge DFT relaxed starting structures about the site, and for a full shell that stayed there a learned potential proposed more. The lowest form at the site was taken, which needn't be the lowest in the cell. Where hops were searched, it then settled, step by step, into any lower minimum that it reaches with its electrons kept, either over less than 0.2 eV or, if that minimum is no hop away, by a way no higher than its lowest hop. Values are for the settled form unless they say otherwise. A vacancy lies at that O site of the perfect film which is left over when all O are matched to those by the least movement, so it can move while trapped electrons stay on some of the same metals. An ionised one often settles at another site, and its main level then includes that move. Annealing, which wasn't done, would let an ionised one find lower sites and the glass close up further about it, and so raise its levels. Where no other start held two electrons, some moved metals or an O by 1 to 3 Å to make room for them, and how fast such a form arises is unknown. A formation energy has the Fermi level at the conduction edge, counts O from ½O₂ and H from ½H₂ at rest, and has Kumagai and Oba's correction for a charge's images. A level (q/q′) is the Fermi level at which those charges tie. Levels are counted from the same method's conduction edge in the perfect cell, with its atoms at rest, so a negative one is in the gap and a positive one in the band. A site that has no such form, as one that traps nothing, has no value. Two sites of a cell that give the same values, as where they lead to one form, count once. The methods share their sites, so they can agree on a difference that is only the sites' scatter, and the margin is only about one standard error of a difference. A random sample of defects was repeated, across some tens of amorphous oxides of In or Sn with various other cations. From each method's conduction edge, 136 levels lay on average 0.53 eV higher in r²SCAN than in the RPA with G₀W₀'s edge, and 0.38 higher in HSE06 (20 and 14% of G₀W₀'s gap). DD-PBE0's and HISS's differed from the RPA's by 2 and 4% of it (root mean squares), though their gaps are 19 and 23% wider. None of those was a one-electron level, or that of a hydroxyl's own search. Shallow forms may ionise in a larger cell. Nothing that this method gives for defects in this film has been checked against measurements. Against six measured amorphous oxides with Sn or Mg, HSE06's gaps were on average 31% too narrow, and HISS's and DD-PBE0's 12 and 15% off (root mean squares). What follows is of the same method in oxides of In, Ga and Zn alone. We found no measured thermodynamic level or formation energy of this defect in an amorphous film, so those and their trends with composition are unchecked. In crystalline ZnO, each method makes the vacancy deep, with no stable +1 charge, as is observed. Its filled level's depth there was 32% (1.0 eV) less than its absorption peak's energy in HSE06, which misses our bar of 0.8 eV, and 9 to 11% less in DD-PBE0 and HISS. With no bar set, 53 neutral vacancies' filled levels in amorphous InGaZnO₄ were compared with the mean optical depths of states in two sorts of transistor, which were put down to vacancies only by comparison with DFT. On average HSE06's were 17 and 31% too shallow, DD-PBE0's 36 and 13% too deep, and HISS's within 15%. HSE06's gap of amorphous InGaZnO₄ is 21% under measured ones, and DD-PBE0's and HISS's are 8 to 9% over."], "members": [{"member": "In₂O₃, in cells of 150 atoms, cooled at 30 K/ps", "note": "Over 15 of 24 sites, with a standard error of about 0.08. It leaves out the 8 at which r²SCAN traps nothing, and so is probably too deep for the film as a whole. At 11 of those 15 sites it rests on a form that is shallow in r²SCAN, with a filled level over the conduction edge or within 0.3 eV of it, and half or more of such forms ionised in a larger cell of an In–Ga–Zn oxide.", "r²SCAN": 1.08, "HSE06": 0.94, "DD-PBE0": 0.69, "HISS": 0.64, "HSE06, relaxed": 0.91}, {"member": "In:Sn = 9:1, in cells of 153 atoms, cooled at 30 K/ps", "note": "Over 16 of 24 sites, with a standard error of about 0.12. It leaves out the 3 at which r²SCAN traps nothing, which probably lowers it. At 1 of the film's sites the form at charge 0 lies over 1 eV above another trap that its search found, and such sites raise the mean. At 10 of those 16 sites it rests on a form that is shallow in r²SCAN, with a filled level over the conduction edge or within 0.3 eV of it, and half or more of such forms ionised in a larger cell of an In–Ga–Zn oxide.", "r²SCAN": 1.12, "HSE06": 0.98, "DD-PBE0": 0.71, "HISS": 0.68, "HSE06, relaxed": 0.93}, {"member": "In:Sn = 5:1, in cells of 155 atoms, cooled at 30 K/ps", "note": "Over 15 of 24 sites, with a standard error of about 0.12. It leaves out the 6 at which r²SCAN traps nothing, which probably lowers it. At 4 of the film's sites the form at charge 0 lies over 1 eV above another trap that its search found, and such sites raise the mean. At 9 of those 15 sites it rests on a form that is shallow in r²SCAN, with a filled level over the conduction edge or within 0.3 eV of it, and half or more of such forms ionised in a larger cell of an In–Ga–Zn oxide.", "r²SCAN": 0.87, "HSE06": 0.77, "DD-PBE0": 0.5, "HISS": 0.49, "HSE06, relaxed": 0.73}, {"member": "In:Sn = 1:1, in cells of 154 atoms, cooled at 30 K/ps", "note": "Over 10 of 12 sites, with a standard error of about 0.12. At 1 of those 10 sites it rests on a form that is shallow in r²SCAN, with a filled level over the conduction edge or within 0.3 eV of it, and half or more of such forms ionised in a larger cell of an In–Ga–Zn oxide.", "r²SCAN": 0.52, "HSE06": 0.4, "DD-PBE0": 0.09, "HISS": 0.1, "HSE06, relaxed": 0.36}, {"member": "SnO₂, in cells of 156 atoms, cooled at 30 K/ps", "note": "Over 20 of 24 sites, with a standard error of about 0.14. At 5 of the film's sites the form at charge 0 lies over 1 eV above another trap that its search found, and such sites raise the mean. At 6 of those 20 sites it rests on a form that is shallow in r²SCAN, with a filled level over the conduction edge or within 0.3 eV of it, and half or more of such forms ionised in a larger cell of an In–Ga–Zn oxide.", "r²SCAN": 0.88, "HSE06": 0.76, "DD-PBE0": 0.43, "HISS": 0.48, "HSE06, relaxed": 0.7}], "agreement": {"margin": 0.19, "all methods": {"on_each_member's_sign": {"agree": 4, "disagree": 0, "too_close_to_tell": 1}, "on_each_pair's_order": {"agree": 5, "disagree": 0, "too_close_to_tell": 5}}, "HSE06 against r²SCAN": {"on_each_member's_sign": {"agree": 5, "disagree": 0}, "on_each_pair's_order": {"agree": 6, "disagree": 0, "too_close_to_tell": 4}, "mean_difference": -0.124, "mean_absolute_difference_as_percent_of_the_mean_size": 13.9, "mean_absolute_difference_in_changes_between_members_as_percent_of_their_mean_size": 7.1}, "DD-PBE0 against r²SCAN": {"on_each_member's_sign": {"agree": 4, "disagree": 0, "too_close_to_tell": 1}, "on_each_pair's_order": {"agree": 7, "disagree": 0, "too_close_to_tell": 3}, "mean_difference": -0.41, "mean_absolute_difference_as_percent_of_the_mean_size": 45.9, "mean_absolute_difference_in_changes_between_members_as_percent_of_their_mean_size": 14.2}, "HISS against r²SCAN": {"on_each_member's_sign": {"agree": 4, "disagree": 0, "too_close_to_tell": 1}, "on_each_pair's_order": {"agree": 5, "disagree": 0, "too_close_to_tell": 5}, "mean_difference": -0.416, "mean_absolute_difference_as_percent_of_the_mean_size": 46.5, "mean_absolute_difference_in_changes_between_members_as_percent_of_their_mean_size": 11.3}, "HSE06, relaxed against r²SCAN": {"on_each_member's_sign": {"agree": 5, "disagree": 0}, "on_each_pair's_order": {"agree": 7, "disagree": 0, "too_close_to_tell": 3}, "mean_difference": -0.168, "mean_absolute_difference_as_percent_of_the_mean_size": 18.8, "mean_absolute_difference_in_changes_between_members_as_percent_of_their_mean_size": 8.5}}}, {"quantity": "the mean over sites of the level (+2/0) from the conduction edge once each charge has made the most downhill of its lowest few hops, if any, in eV", "methods_and_checks": ["Plane-wave PAW DFT, in periodic amorphous cells of 52 to 72 metal atoms that a learned potential quenched and r²SCAN relaxed. r²SCAN found the structures, and the hybrids are single points there. DD-PBE0 has 1/ε∞ of exact exchange, and HISS is a double range-separated hybrid. \"HSE06, relaxed\" is no single point, but has each structure converged again in HSE06. At each charge DFT relaxed starting structures about the site, and for a full shell that stayed there a learned potential proposed more. The lowest form at the site was taken, which needn't be the lowest in the cell. Where hops were searched, it then settled, step by step, into any lower minimum that it reaches with its electrons kept, either over less than 0.2 eV or, if that minimum is no hop away, by a way no higher than its lowest hop. Values are for the settled form unless they say otherwise. A vacancy lies at that O site of the perfect film which is left over when all O are matched to those by the least movement, so it can move while trapped electrons stay on some of the same metals. An ionised one often settles at another site, and its main level then includes that move. Annealing, which wasn't done, would let an ionised one find lower sites and the glass close up further about it, and so raise its levels. Where no other start held two electrons, some moved metals or an O by 1 to 3 Å to make room for them, and how fast such a form arises is unknown. A formation energy has the Fermi level at the conduction edge, counts O from ½O₂ and H from ½H₂ at rest, and has Kumagai and Oba's correction for a charge's images. A level (q/q′) is the Fermi level at which those charges tie. Levels are counted from the same method's conduction edge in the perfect cell, with its atoms at rest, so a negative one is in the gap and a positive one in the band. A site that has no such form, as one that traps nothing, has no value. Two sites of a cell that give the same values, as where they lead to one form, count once. The methods share their sites, so they can agree on a difference that is only the sites' scatter, and the margin is only about one standard error of a difference. A random sample of defects was repeated, across some tens of amorphous oxides of In or Sn with various other cations. From each method's conduction edge, 136 levels lay on average 0.53 eV higher in r²SCAN than in the RPA with G₀W₀'s edge, and 0.38 higher in HSE06 (20 and 14% of G₀W₀'s gap). DD-PBE0's and HISS's differed from the RPA's by 2 and 4% of it (root mean squares), though their gaps are 19 and 23% wider. None of those was a one-electron level, or that of a hydroxyl's own search. Shallow forms may ionise in a larger cell. Nothing that this method gives for defects in this film has been checked against measurements. Against six measured amorphous oxides with Sn or Mg, HSE06's gaps were on average 31% too narrow, and HISS's and DD-PBE0's 12 and 15% off (root mean squares). What follows is of the same method in oxides of In, Ga and Zn alone. We found no measured thermodynamic level or formation energy of this defect in an amorphous film, so those and their trends with composition are unchecked. In crystalline ZnO, each method makes the vacancy deep, with no stable +1 charge, as is observed. Its filled level's depth there was 32% (1.0 eV) less than its absorption peak's energy in HSE06, which misses our bar of 0.8 eV, and 9 to 11% less in DD-PBE0 and HISS. With no bar set, 53 neutral vacancies' filled levels in amorphous InGaZnO₄ were compared with the mean optical depths of states in two sorts of transistor, which were put down to vacancies only by comparison with DFT. On average HSE06's were 17 and 31% too shallow, DD-PBE0's 36 and 13% too deep, and HISS's within 15%. HSE06's gap of amorphous InGaZnO₄ is 21% under measured ones, and DD-PBE0's and HISS's are 8 to 9% over."], "members": [{"member": "In₂O₃, in cells of 150 atoms, cooled at 30 K/ps", "note": "Over 15 of 24 sites, with a standard error of about 0.05. It leaves out the 8 at which r²SCAN traps nothing, and so is probably too deep for the film as a whole. At 11 of those 15 sites it rests on a form that is shallow in r²SCAN, with a filled level over the conduction edge or within 0.3 eV of it, and half or more of such forms ionised in a larger cell of an In–Ga–Zn oxide.", "r²SCAN": 1.19, "HSE06": 1.07, "DD-PBE0": 0.81, "HISS": 0.79, "HSE06, relaxed": 1.03}, {"member": "In:Sn = 9:1, in cells of 153 atoms, cooled at 30 K/ps", "note": "Over 17 of 24 sites, with a standard error of about 0.11. It leaves out the 3 at which r²SCAN traps nothing, which probably lowers it. At 1 of the film's sites the form at charge 0 lies over 1 eV above another trap that its search found, and such sites raise the mean. At 10 of those 17 sites it rests on a form that is shallow in r²SCAN, with a filled level over the conduction edge or within 0.3 eV of it, and half or more of such forms ionised in a larger cell of an In–Ga–Zn oxide.", "r²SCAN": 1.29, "HSE06": 1.13, "DD-PBE0": 0.86, "HISS": 0.81, "HSE06, relaxed": 1.08}, {"member": "In:Sn = 5:1, in cells of 155 atoms, cooled at 30 K/ps", "note": "Over 17 of 24 sites, with a standard error of about 0.10. It leaves out the 6 at which r²SCAN traps nothing, which probably lowers it. At 4 of the film's sites the form at charge 0 lies over 1 eV above another trap that its search found, and such sites raise the mean. At 11 of those 17 sites it rests on a form that is shallow in r²SCAN, with a filled level over the conduction edge or within 0.3 eV of it, and half or more of such forms ionised in a larger cell of an In–Ga–Zn oxide.", "r²SCAN": 1.12, "HSE06": 1.01, "DD-PBE0": 0.74, "HISS": 0.72, "HSE06, relaxed": 0.97}, {"member": "In:Sn = 1:1, in cells of 154 atoms, cooled at 30 K/ps", "note": "Over 11 of 12 sites, with a standard error of about 0.07. At 2 of those 11 sites it rests on a form that is shallow in r²SCAN, with a filled level over the conduction edge or within 0.3 eV of it, and half or more of such forms ionised in a larger cell of an In–Ga–Zn oxide.", "r²SCAN": 0.67, "HSE06": 0.53, "DD-PBE0": 0.22, "HISS": 0.21, "HSE06, relaxed": 0.48}, {"member": "SnO₂, in cells of 156 atoms, cooled at 30 K/ps", "note": "Over 20 of 24 sites, with a standard error of about 0.12. At 5 of the film's sites the form at charge 0 lies over 1 eV above another trap that its search found, and such sites raise the mean. At 6 of those 20 sites it rests on a form that is shallow in r²SCAN, with a filled level over the conduction edge or within 0.3 eV of it, and half or more of such forms ionised in a larger cell of an In–Ga–Zn oxide.", "r²SCAN": 1.01, "HSE06": 0.87, "DD-PBE0": 0.53, "HISS": 0.57, "HSE06, relaxed": 0.8}], "agreement": {"margin": 0.17, "all methods": {"on_each_member's_sign": {"agree": 5, "disagree": 0}, "on_each_pair's_order": {"agree": 6, "disagree": 0, "too_close_to_tell": 4}}, "HSE06 against r²SCAN": {"on_each_member's_sign": {"agree": 5, "disagree": 0}, "on_each_pair's_order": {"agree": 6, "disagree": 0, "too_close_to_tell": 4}, "mean_difference": -0.134, "mean_absolute_difference_as_percent_of_the_mean_size": 12.7, "mean_absolute_difference_in_changes_between_members_as_percent_of_their_mean_size": 8.5}, "DD-PBE0 against r²SCAN": {"on_each_member's_sign": {"agree": 5, "disagree": 0}, "on_each_pair's_order": {"agree": 6, "disagree": 0, "too_close_to_tell": 4}, "mean_difference": -0.424, "mean_absolute_difference_as_percent_of_the_mean_size": 40.2, "mean_absolute_difference_in_changes_between_members_as_percent_of_their_mean_size": 19.0}, "HISS against r²SCAN": {"on_each_member's_sign": {"agree": 5, "disagree": 0}, "on_each_pair's_order": {"agree": 6, "disagree": 0, "too_close_to_tell": 4}, "mean_difference": -0.436, "mean_absolute_difference_as_percent_of_the_mean_size": 41.3, "mean_absolute_difference_in_changes_between_members_as_percent_of_their_mean_size": 15.5}, "HSE06, relaxed against r²SCAN": {"on_each_member's_sign": {"agree": 5, "disagree": 0}, "on_each_pair's_order": {"agree": 6, "disagree": 0, "too_close_to_tell": 4}, "mean_difference": -0.184, "mean_absolute_difference_as_percent_of_the_mean_size": 17.4, "mean_absolute_difference_in_changes_between_members_as_percent_of_their_mean_size": 12.0}}}, {"quantity": "the mean over sites of the level (+2/0) from the conduction edge with both charges at the chosen site, before any settling elsewhere, in eV", "methods_and_checks": ["Plane-wave PAW DFT, in periodic amorphous cells of 52 to 72 metal atoms that a learned potential quenched and r²SCAN relaxed. r²SCAN found the structures, and the hybrids are single points there. DD-PBE0 has 1/ε∞ of exact exchange, and HISS is a double range-separated hybrid. \"HSE06, relaxed\" is no single point, but has each structure converged again in HSE06. At each charge DFT relaxed starting structures about the site, and for a full shell that stayed there a learned potential proposed more. The lowest form at the site was taken, which needn't be the lowest in the cell. Where hops were searched, it then settled, step by step, into any lower minimum that it reaches with its electrons kept, either over less than 0.2 eV or, if that minimum is no hop away, by a way no higher than its lowest hop. Values are for the settled form unless they say otherwise. A vacancy lies at that O site of the perfect film which is left over when all O are matched to those by the least movement, so it can move while trapped electrons stay on some of the same metals. An ionised one often settles at another site, and its main level then includes that move. Annealing, which wasn't done, would let an ionised one find lower sites and the glass close up further about it, and so raise its levels. Where no other start held two electrons, some moved metals or an O by 1 to 3 Å to make room for them, and how fast such a form arises is unknown. A formation energy has the Fermi level at the conduction edge, counts O from ½O₂ and H from ½H₂ at rest, and has Kumagai and Oba's correction for a charge's images. A level (q/q′) is the Fermi level at which those charges tie. Levels are counted from the same method's conduction edge in the perfect cell, with its atoms at rest, so a negative one is in the gap and a positive one in the band. A site that has no such form, as one that traps nothing, has no value. Two sites of a cell that give the same values, as where they lead to one form, count once. The methods share their sites, so they can agree on a difference that is only the sites' scatter, and the margin is only about one standard error of a difference. A random sample of defects was repeated, across some tens of amorphous oxides of In or Sn with various other cations. From each method's conduction edge, 136 levels lay on average 0.53 eV higher in r²SCAN than in the RPA with G₀W₀'s edge, and 0.38 higher in HSE06 (20 and 14% of G₀W₀'s gap). DD-PBE0's and HISS's differed from the RPA's by 2 and 4% of it (root mean squares), though their gaps are 19 and 23% wider. None of those was a one-electron level, or that of a hydroxyl's own search. Shallow forms may ionise in a larger cell. Nothing that this method gives for defects in this film has been checked against measurements. Against six measured amorphous oxides with Sn or Mg, HSE06's gaps were on average 31% too narrow, and HISS's and DD-PBE0's 12 and 15% off (root mean squares). What follows is of the same method in oxides of In, Ga and Zn alone. We found no measured thermodynamic level or formation energy of this defect in an amorphous film, so those and their trends with composition are unchecked. In crystalline ZnO, each method makes the vacancy deep, with no stable +1 charge, as is observed. Its filled level's depth there was 32% (1.0 eV) less than its absorption peak's energy in HSE06, which misses our bar of 0.8 eV, and 9 to 11% less in DD-PBE0 and HISS. With no bar set, 53 neutral vacancies' filled levels in amorphous InGaZnO₄ were compared with the mean optical depths of states in two sorts of transistor, which were put down to vacancies only by comparison with DFT. On average HSE06's were 17 and 31% too shallow, DD-PBE0's 36 and 13% too deep, and HISS's within 15%. HSE06's gap of amorphous InGaZnO₄ is 21% under measured ones, and DD-PBE0's and HISS's are 8 to 9% over."], "members": [{"member": "In₂O₃, in cells of 150 atoms, cooled at 30 K/ps", "note": "Over 11 of 24 sites, with a standard error of about 0.07. It leaves out the 8 at which r²SCAN traps nothing, and so is probably too deep for the film as a whole. At 9 of those 11 sites it rests on a form that is shallow in r²SCAN, with a filled level over the conduction edge or within 0.3 eV of it, and half or more of such forms ionised in a larger cell of an In–Ga–Zn oxide.", "r²SCAN": 0.83, "HSE06": 0.7, "DD-PBE0": 0.44, "HISS": 0.4, "HSE06, relaxed": 0.66}, {"member": "In:Sn = 9:1, in cells of 153 atoms, cooled at 30 K/ps", "note": "Over 19 of 24 sites, with a standard error of about 0.10. It leaves out the 3 at which r²SCAN traps nothing, which probably lowers it. At 1 of the film's sites the form at charge 0 lies over 1 eV above another trap that its search found, and such sites raise the mean. At 12 of those 19 sites it rests on a form that is shallow in r²SCAN, with a filled level over the conduction edge or within 0.3 eV of it, and half or more of such forms ionised in a larger cell of an In–Ga–Zn oxide.", "r²SCAN": 0.74, "HSE06": 0.6, "DD-PBE0": 0.33, "HISS": 0.29}, {"member": "In:Sn = 5:1, in cells of 155 atoms, cooled at 30 K/ps", "note": "Over 18 of 24 sites, with a standard error of about 0.12. It leaves out the 6 at which r²SCAN traps nothing, which probably lowers it. At 4 of the film's sites the form at charge 0 lies over 1 eV above another trap that its search found, and such sites raise the mean. At 11 of those 18 sites it rests on a form that is shallow in r²SCAN, with a filled level over the conduction edge or within 0.3 eV of it, and half or more of such forms ionised in a larger cell of an In–Ga–Zn oxide.", "r²SCAN": 0.74, "HSE06": 0.64, "DD-PBE0": 0.36, "HISS": 0.35}, {"member": "In:Sn = 1:1, in cells of 154 atoms, cooled at 30 K/ps", "note": "Over 10 of 12 sites, with a standard error of about 0.09. At 1 of those 10 sites it rests on a form that is shallow in r²SCAN, with a filled level over the conduction edge or within 0.3 eV of it, and half or more of such forms ionised in a larger cell of an In–Ga–Zn oxide.", "r²SCAN": 0.3, "HSE06": 0.15, "DD-PBE0": -0.17, "HISS": -0.21, "HSE06, relaxed": 0.11}, {"member": "SnO₂, in cells of 156 atoms, cooled at 30 K/ps", "note": "Over 18 of 24 sites, with a standard error of about 0.13. At 5 of the film's sites the form at charge 0 lies over 1 eV above another trap that its search found, and such sites raise the mean. At 6 of those 18 sites it rests on a form that is shallow in r²SCAN, with a filled level over the conduction edge or within 0.3 eV of it, and half or more of such forms ionised in a larger cell of an In–Ga–Zn oxide.", "r²SCAN": 0.59, "HSE06": 0.44, "DD-PBE0": 0.11, "HISS": 0.12, "HSE06, relaxed": 0.37}], "agreement": {"margin": 0.18, "all methods": {"on_each_member's_sign": {"agree": 3, "disagree": 1, "too_close_to_tell": 1}, "on_each_pair's_order": {"agree": 5, "disagree": 0, "too_close_to_tell": 5}}, "HSE06 against r²SCAN": {"on_each_member's_sign": {"agree": 4, "disagree": 0, "too_close_to_tell": 1}, "on_each_pair's_order": {"agree": 5, "disagree": 0, "too_close_to_tell": 5}, "mean_difference": -0.134, "mean_absolute_difference_as_percent_of_the_mean_size": 20.9, "mean_absolute_difference_in_changes_between_members_as_percent_of_their_mean_size": 9.9}, "DD-PBE0 against r²SCAN": {"on_each_member's_sign": {"agree": 3, "disagree": 0, "too_close_to_tell": 2}, "on_each_pair's_order": {"agree": 5, "disagree": 0, "too_close_to_tell": 5}, "mean_difference": -0.426, "mean_absolute_difference_as_percent_of_the_mean_size": 66.6, "mean_absolute_difference_in_changes_between_members_as_percent_of_their_mean_size": 23.1}, "HISS against r²SCAN": {"on_each_member's_sign": {"agree": 3, "disagree": 1, "too_close_to_tell": 1}, "on_each_pair's_order": {"agree": 5, "disagree": 0, "too_close_to_tell": 5}, "mean_difference": -0.45, "mean_absolute_difference_as_percent_of_the_mean_size": 70.3, "mean_absolute_difference_in_changes_between_members_as_percent_of_their_mean_size": 23.1}, "HSE06, relaxed against r²SCAN": {"on_each_member's_sign": {"agree": 2, "disagree": 0, "too_close_to_tell": 1}, "on_each_pair's_order": {"agree": 3, "disagree": 0}, "mean_difference": -0.193, "mean_absolute_difference_as_percent_of_the_mean_size": 33.7, "mean_absolute_difference_in_changes_between_members_as_percent_of_their_mean_size": 9.4}}}, {"quantity": "the mean over sites of the formation energy at charge +2, in eV", "methods_and_checks": ["Plane-wave PAW DFT, in periodic amorphous cells of 52 to 72 metal atoms that a learned potential quenched and r²SCAN relaxed. r²SCAN found the structures, and the hybrids are single points there. DD-PBE0 has 1/ε∞ of exact exchange, and HISS is a double range-separated hybrid. \"HSE06, relaxed\" is no single point, but has each structure converged again in HSE06. At each charge DFT relaxed starting structures about the site, and for a full shell that stayed there a learned potential proposed more. The lowest form at the site was taken, which needn't be the lowest in the cell. Where hops were searched, it then settled, step by step, into any lower minimum that it reaches with its electrons kept, either over less than 0.2 eV or, if that minimum is no hop away, by a way no higher than its lowest hop. Values are for the settled form unless they say otherwise. A vacancy lies at that O site of the perfect film which is left over when all O are matched to those by the least movement, so it can move while trapped electrons stay on some of the same metals. An ionised one often settles at another site, and its main level then includes that move. Annealing, which wasn't done, would let an ionised one find lower sites and the glass close up further about it, and so raise its levels. Where no other start held two electrons, some moved metals or an O by 1 to 3 Å to make room for them, and how fast such a form arises is unknown. A formation energy has the Fermi level at the conduction edge, counts O from ½O₂ and H from ½H₂ at rest, and has Kumagai and Oba's correction for a charge's images. A level (q/q′) is the Fermi level at which those charges tie. Levels are counted from the same method's conduction edge in the perfect cell, with its atoms at rest, so a negative one is in the gap and a positive one in the band. A site that has no such form, as one that traps nothing, has no value. Two sites of a cell that give the same values, as where they lead to one form, count once. The methods share their sites, so they can agree on a difference that is only the sites' scatter, and the margin is only about one standard error of a difference. A random sample of defects was repeated, across some tens of amorphous oxides of In or Sn with various other cations. From each method's conduction edge, 136 levels lay on average 0.53 eV higher in r²SCAN than in the RPA with G₀W₀'s edge, and 0.38 higher in HSE06 (20 and 14% of G₀W₀'s gap). DD-PBE0's and HISS's differed from the RPA's by 2 and 4% of it (root mean squares), though their gaps are 19 and 23% wider. None of those was a one-electron level, or that of a hydroxyl's own search. Shallow forms may ionise in a larger cell. Nothing that this method gives for defects in this film has been checked against measurements. Against six measured amorphous oxides with Sn or Mg, HSE06's gaps were on average 31% too narrow, and HISS's and DD-PBE0's 12 and 15% off (root mean squares). What follows is of the same method in oxides of In, Ga and Zn alone. We found no measured thermodynamic level or formation energy of this defect in an amorphous film, so those and their trends with composition are unchecked. In crystalline ZnO, each method makes the vacancy deep, with no stable +1 charge, as is observed. Its filled level's depth there was 32% (1.0 eV) less than its absorption peak's energy in HSE06, which misses our bar of 0.8 eV, and 9 to 11% less in DD-PBE0 and HISS. With no bar set, 53 neutral vacancies' filled levels in amorphous InGaZnO₄ were compared with the mean optical depths of states in two sorts of transistor, which were put down to vacancies only by comparison with DFT. On average HSE06's were 17 and 31% too shallow, DD-PBE0's 36 and 13% too deep, and HISS's within 15%. HSE06's gap of amorphous InGaZnO₄ is 21% under measured ones, and DD-PBE0's and HISS's are 8 to 9% over."], "members": [{"member": "In₂O₃, in cells of 150 atoms, cooled at 30 K/ps", "note": "Over 21 of 24 sites, with a standard error of about 0.10.", "r²SCAN": 1.26, "HSE06": 1.28, "DD-PBE0": 1.8, "HISS": 2.36, "HSE06, relaxed": 1.33}, {"member": "In:Sn = 9:1, in cells of 153 atoms, cooled at 30 K/ps", "note": "Over 22 of 24 sites, with a standard error of about 0.14.", "r²SCAN": 1.56, "HSE06": 1.61, "DD-PBE0": 2.17, "HISS": 2.73, "HSE06, relaxed": 1.69}, {"member": "In:Sn = 5:1, in cells of 155 atoms, cooled at 30 K/ps", "note": "Over 20 of 24 sites, with a standard error of about 0.15.", "r²SCAN": 1.54, "HSE06": 1.56, "DD-PBE0": 2.11, "HISS": 2.65, "HSE06, relaxed": 1.62}, {"member": "In:Sn = 1:1, in cells of 154 atoms, cooled at 30 K/ps", "note": "Over 11 of 12 sites, with a standard error of about 0.21.", "r²SCAN": 2.12, "HSE06": 2.15, "DD-PBE0": 2.79, "HISS": 3.21, "HSE06, relaxed": 2.23}, {"member": "SnO₂, in cells of 156 atoms, cooled at 30 K/ps", "note": "Over 22 of 24 sites, with a standard error of about 0.12.", "r²SCAN": 1.53, "HSE06": 1.57, "DD-PBE0": 2.28, "HISS": 2.63, "HSE06, relaxed": 1.68}], "agreement": {"margin": 0.3, "all methods": {"on_each_member's_sign": {"agree": 5, "disagree": 0}, "on_each_pair's_order": {"agree": 4, "disagree": 0, "too_close_to_tell": 6}}, "HSE06 against r²SCAN": {"on_each_member's_sign": {"agree": 5, "disagree": 0}, "on_each_pair's_order": {"agree": 4, "disagree": 0, "too_close_to_tell": 6}, "mean_difference": 0.032, "mean_absolute_difference_as_percent_of_the_mean_size": 2.0, "mean_absolute_difference_in_changes_between_members_as_percent_of_their_mean_size": 4.6}, "DD-PBE0 against r²SCAN": {"on_each_member's_sign": {"agree": 5, "disagree": 0}, "on_each_pair's_order": {"agree": 4, "disagree": 0, "too_close_to_tell": 6}, "mean_difference": 0.628, "mean_absolute_difference_as_percent_of_the_mean_size": 39.2, "mean_absolute_difference_in_changes_between_members_as_percent_of_their_mean_size": 29.7}, "HISS against r²SCAN": {"on_each_member's_sign": {"agree": 5, "disagree": 0}, "on_each_pair's_order": {"agree": 4, "disagree": 0, "too_close_to_tell": 6}, "mean_difference": 1.11, "mean_absolute_difference_as_percent_of_the_mean_size": 69.5, "mean_absolute_difference_in_changes_between_members_as_percent_of_their_mean_size": 9.7}, "HSE06, relaxed against r²SCAN": {"on_each_member's_sign": {"agree": 5, "disagree": 0}, "on_each_pair's_order": {"agree": 4, "disagree": 0, "too_close_to_tell": 6}, "mean_difference": 0.108, "mean_absolute_difference_as_percent_of_the_mean_size": 6.7, "mean_absolute_difference_in_changes_between_members_as_percent_of_their_mean_size": 12.0}}}, {"quantity": "the mean over sites of the formation energy at charge 0, in eV", "methods_and_checks": ["Plane-wave PAW DFT, in periodic amorphous cells of 52 to 72 metal atoms that a learned potential quenched and r²SCAN relaxed. r²SCAN found the structures, and the hybrids are single points there. DD-PBE0 has 1/ε∞ of exact exchange, and HISS is a double range-separated hybrid. \"HSE06, relaxed\" is no single point, but has each structure converged again in HSE06. At each charge DFT relaxed starting structures about the site, and for a full shell that stayed there a learned potential proposed more. The lowest form at the site was taken, which needn't be the lowest in the cell. Where hops were searched, it then settled, step by step, into any lower minimum that it reaches with its electrons kept, either over less than 0.2 eV or, if that minimum is no hop away, by a way no higher than its lowest hop. Values are for the settled form unless they say otherwise. A vacancy lies at that O site of the perfect film which is left over when all O are matched to those by the least movement, so it can move while trapped electrons stay on some of the same metals. An ionised one often settles at another site, and its main level then includes that move. Annealing, which wasn't done, would let an ionised one find lower sites and the glass close up further about it, and so raise its levels. Where no other start held two electrons, some moved metals or an O by 1 to 3 Å to make room for them, and how fast such a form arises is unknown. A formation energy has the Fermi level at the conduction edge, counts O from ½O₂ and H from ½H₂ at rest, and has Kumagai and Oba's correction for a charge's images. A level (q/q′) is the Fermi level at which those charges tie. Levels are counted from the same method's conduction edge in the perfect cell, with its atoms at rest, so a negative one is in the gap and a positive one in the band. A site that has no such form, as one that traps nothing, has no value. Two sites of a cell that give the same values, as where they lead to one form, count once. The methods share their sites, so they can agree on a difference that is only the sites' scatter, and the margin is only about one standard error of a difference. A random sample of defects was repeated, across some tens of amorphous oxides of In or Sn with various other cations. From each method's conduction edge, 136 levels lay on average 0.53 eV higher in r²SCAN than in the RPA with G₀W₀'s edge, and 0.38 higher in HSE06 (20 and 14% of G₀W₀'s gap). DD-PBE0's and HISS's differed from the RPA's by 2 and 4% of it (root mean squares), though their gaps are 19 and 23% wider. None of those was a one-electron level, or that of a hydroxyl's own search. Shallow forms may ionise in a larger cell. Nothing that this method gives for defects in this film has been checked against measurements. Against six measured amorphous oxides with Sn or Mg, HSE06's gaps were on average 31% too narrow, and HISS's and DD-PBE0's 12 and 15% off (root mean squares). What follows is of the same method in oxides of In, Ga and Zn alone. We found no measured thermodynamic level or formation energy of this defect in an amorphous film, so those and their trends with composition are unchecked. In crystalline ZnO, each method makes the vacancy deep, with no stable +1 charge, as is observed. Its filled level's depth there was 32% (1.0 eV) less than its absorption peak's energy in HSE06, which misses our bar of 0.8 eV, and 9 to 11% less in DD-PBE0 and HISS. With no bar set, 53 neutral vacancies' filled levels in amorphous InGaZnO₄ were compared with the mean optical depths of states in two sorts of transistor, which were put down to vacancies only by comparison with DFT. On average HSE06's were 17 and 31% too shallow, DD-PBE0's 36 and 13% too deep, and HISS's within 15%. HSE06's gap of amorphous InGaZnO₄ is 21% under measured ones, and DD-PBE0's and HISS's are 8 to 9% over."], "members": [{"member": "In₂O₃, in cells of 150 atoms, cooled at 30 K/ps", "note": "Over 16 of 24 sites, with a standard error of about 0.07. At 12 of those 16 sites it rests on a form that is shallow in r²SCAN, with a filled level over the conduction edge or within 0.3 eV of it, and half or more of such forms ionised in a larger cell of an In–Ga–Zn oxide.", "r²SCAN": 3.31, "HSE06": 3.04, "DD-PBE0": 3.05, "HISS": 3.5, "HSE06, relaxed": 3.03}, {"member": "In:Sn = 9:1, in cells of 153 atoms, cooled at 30 K/ps", "note": "Over 17 of 24 sites, with a standard error of about 0.13. At 1 of the film's sites the form at charge 0 lies over 1 eV above another trap that its search found, and such sites raise the mean. At 10 of those 17 sites it rests on a form that is shallow in r²SCAN, with a filled level over the conduction edge or within 0.3 eV of it, and half or more of such forms ionised in a larger cell of an In–Ga–Zn oxide.", "r²SCAN": 3.82, "HSE06": 3.59, "DD-PBE0": 3.6, "HISS": 4.11, "HSE06, relaxed": 3.58}, {"member": "In:Sn = 5:1, in cells of 155 atoms, cooled at 30 K/ps", "note": "Over 17 of 24 sites, with a standard error of about 0.19. At 4 of the film's sites the form at charge 0 lies over 1 eV above another trap that its search found, and such sites raise the mean. At 11 of those 17 sites it rests on a form that is shallow in r²SCAN, with a filled level over the conduction edge or within 0.3 eV of it, and half or more of such forms ionised in a larger cell of an In–Ga–Zn oxide.", "r²SCAN": 3.51, "HSE06": 3.31, "DD-PBE0": 3.31, "HISS": 3.82, "HSE06, relaxed": 3.29}, {"member": "In:Sn = 1:1, in cells of 154 atoms, cooled at 30 K/ps", "note": "Over 11 of 12 sites, with a standard error of about 0.17. At 2 of those 11 sites it rests on a form that is shallow in r²SCAN, with a filled level over the conduction edge or within 0.3 eV of it, and half or more of such forms ionised in a larger cell of an In–Ga–Zn oxide.", "r²SCAN": 3.19, "HSE06": 2.98, "DD-PBE0": 3.01, "HISS": 3.45, "HSE06, relaxed": 2.98}, {"member": "SnO₂, in cells of 156 atoms, cooled at 30 K/ps", "note": "Over 21 of 24 sites, with a standard error of about 0.22. At 5 of the film's sites the form at charge 0 lies over 1 eV above another trap that its search found, and such sites raise the mean. At 6 of those 21 sites it rests on a form that is shallow in r²SCAN, with a filled level over the conduction edge or within 0.3 eV of it, and half or more of such forms ionised in a larger cell of an In–Ga–Zn oxide.", "r²SCAN": 3.29, "HSE06": 3.08, "DD-PBE0": 3.12, "HISS": 3.57, "HSE06, relaxed": 3.07}], "agreement": {"margin": 0.31, "all methods": {"on_each_member's_sign": {"agree": 5, "disagree": 0}, "on_each_pair's_order": {"agree": 3, "disagree": 0, "too_close_to_tell": 7}}, "HSE06 against r²SCAN": {"on_each_member's_sign": {"agree": 5, "disagree": 0}, "on_each_pair's_order": {"agree": 4, "disagree": 0, "too_close_to_tell": 6}, "mean_difference": -0.224, "mean_absolute_difference_as_percent_of_the_mean_size": 6.5, "mean_absolute_difference_in_changes_between_members_as_percent_of_their_mean_size": null}, "DD-PBE0 against r²SCAN": {"on_each_member's_sign": {"agree": 5, "disagree": 0}, "on_each_pair's_order": {"agree": 3, "disagree": 0, "too_close_to_tell": 7}, "mean_difference": -0.206, "mean_absolute_difference_as_percent_of_the_mean_size": 6.0, "mean_absolute_difference_in_changes_between_members_as_percent_of_their_mean_size": null}, "HISS against r²SCAN": {"on_each_member's_sign": {"agree": 5, "disagree": 0}, "on_each_pair's_order": {"agree": 4, "disagree": 0, "too_close_to_tell": 6}, "mean_difference": 0.266, "mean_absolute_difference_as_percent_of_the_mean_size": 7.8, "mean_absolute_difference_in_changes_between_members_as_percent_of_their_mean_size": null}, "HSE06, relaxed against r²SCAN": {"on_each_member's_sign": {"agree": 5, "disagree": 0}, "on_each_pair's_order": {"agree": 3, "disagree": 0, "too_close_to_tell": 7}, "mean_difference": -0.234, "mean_absolute_difference_as_percent_of_the_mean_size": 6.8, "mean_absolute_difference_in_changes_between_members_as_percent_of_their_mean_size": null}}}, {"quantity": "the mean over sites of the trapped electrons' Kohn–Sham level, where it's the highest filled one, at charge 0, from the conduction edge, in eV", "methods_and_checks": ["Plane-wave PAW DFT, in periodic amorphous cells of 52 to 72 metal atoms that a learned potential quenched and r²SCAN relaxed. r²SCAN found the structures, and the hybrids are single points there. DD-PBE0 has 1/ε∞ of exact exchange, and HISS is a double range-separated hybrid. \"HSE06, relaxed\" is no single point, but has each structure converged again in HSE06. At each charge DFT relaxed starting structures about the site, and for a full shell that stayed there a learned potential proposed more. The lowest form at the site was taken, which needn't be the lowest in the cell. Where hops were searched, it then settled, step by step, into any lower minimum that it reaches with its electrons kept, either over less than 0.2 eV or, if that minimum is no hop away, by a way no higher than its lowest hop. Values are for the settled form unless they say otherwise. A vacancy lies at that O site of the perfect film which is left over when all O are matched to those by the least movement, so it can move while trapped electrons stay on some of the same metals. An ionised one often settles at another site, and its main level then includes that move. Annealing, which wasn't done, would let an ionised one find lower sites and the glass close up further about it, and so raise its levels. Where no other start held two electrons, some moved metals or an O by 1 to 3 Å to make room for them, and how fast such a form arises is unknown. A formation energy has the Fermi level at the conduction edge, counts O from ½O₂ and H from ½H₂ at rest, and has Kumagai and Oba's correction for a charge's images. A level (q/q′) is the Fermi level at which those charges tie. Levels are counted from the same method's conduction edge in the perfect cell, with its atoms at rest, so a negative one is in the gap and a positive one in the band. A site that has no such form, as one that traps nothing, has no value. Two sites of a cell that give the same values, as where they lead to one form, count once. The methods share their sites, so they can agree on a difference that is only the sites' scatter, and the margin is only about one standard error of a difference. A random sample of defects was repeated, across some tens of amorphous oxides of In or Sn with various other cations. From each method's conduction edge, 136 levels lay on average 0.53 eV higher in r²SCAN than in the RPA with G₀W₀'s edge, and 0.38 higher in HSE06 (20 and 14% of G₀W₀'s gap). DD-PBE0's and HISS's differed from the RPA's by 2 and 4% of it (root mean squares), though their gaps are 19 and 23% wider. None of those was a one-electron level, or that of a hydroxyl's own search. Shallow forms may ionise in a larger cell. Nothing that this method gives for defects in this film has been checked against measurements. Against six measured amorphous oxides with Sn or Mg, HSE06's gaps were on average 31% too narrow, and HISS's and DD-PBE0's 12 and 15% off (root mean squares). What follows is of the same method in oxides of In, Ga and Zn alone. We found no measured thermodynamic level or formation energy of this defect in an amorphous film, so those and their trends with composition are unchecked. In crystalline ZnO, each method makes the vacancy deep, with no stable +1 charge, as is observed. Its filled level's depth there was 32% (1.0 eV) less than its absorption peak's energy in HSE06, which misses our bar of 0.8 eV, and 9 to 11% less in DD-PBE0 and HISS. With no bar set, 53 neutral vacancies' filled levels in amorphous InGaZnO₄ were compared with the mean optical depths of states in two sorts of transistor, which were put down to vacancies only by comparison with DFT. On average HSE06's were 17 and 31% too shallow, DD-PBE0's 36 and 13% too deep, and HISS's within 15%. HSE06's gap of amorphous InGaZnO₄ is 21% under measured ones, and DD-PBE0's and HISS's are 8 to 9% over."], "members": [{"member": "In₂O₃, in cells of 150 atoms, cooled at 30 K/ps", "note": "Over 16 of 24 sites, with a standard error of about 0.07. It leaves out any site whose level is buried in the valence band in one of these methods, and so may be too shallow. At 12 of those 16 sites it rests on a form that is shallow in r²SCAN, with a filled level over the conduction edge or within 0.3 eV of it, and half or more of such forms ionised in a larger cell of an In–Ga–Zn oxide.", "r²SCAN": -0.16, "HSE06": -0.58, "DD-PBE0": -1.14, "HISS": -1.02, "HSE06, relaxed": -0.76}, {"member": "In:Sn = 9:1, in cells of 153 atoms, cooled at 30 K/ps", "note": "Over 17 of 24 sites, with a standard error of about 0.08. It leaves out any site whose level is buried in the valence band in one of these methods, and so may be too shallow. At 10 of those 17 sites it rests on a form that is shallow in r²SCAN, with a filled level over the conduction edge or within 0.3 eV of it, and half or more of such forms ionised in a larger cell of an In–Ga–Zn oxide.", "r²SCAN": -0.22, "HSE06": -0.65, "DD-PBE0": -1.23, "HISS": -1.09, "HSE06, relaxed": -0.81}, {"member": "In:Sn = 5:1, in cells of 155 atoms, cooled at 30 K/ps", "note": "Over 17 of 24 sites, with a standard error of about 0.06. It leaves out any site whose level is buried in the valence band in one of these methods, and so may be too shallow. At 11 of those 17 sites it rests on a form that is shallow in r²SCAN, with a filled level over the conduction edge or within 0.3 eV of it, and half or more of such forms ionised in a larger cell of an In–Ga–Zn oxide.", "r²SCAN": -0.21, "HSE06": -0.64, "DD-PBE0": -1.23, "HISS": -1.1, "HSE06, relaxed": -0.8}, {"member": "In:Sn = 1:1, in cells of 154 atoms, cooled at 30 K/ps", "note": "Over 11 of 12 sites, with a standard error of about 0.09. It leaves out any site whose level is buried in the valence band in one of these methods, and so may be too shallow. At 2 of those 11 sites it rests on a form that is shallow in r²SCAN, with a filled level over the conduction edge or within 0.3 eV of it, and half or more of such forms ionised in a larger cell of an In–Ga–Zn oxide.", "r²SCAN": -0.47, "HSE06": -0.97, "DD-PBE0": -1.63, "HISS": -1.48, "HSE06, relaxed": -1.1}, {"member": "SnO₂, in cells of 156 atoms, cooled at 30 K/ps", "note": "Over 20 of 24 sites, with a standard error of about 0.09. It leaves out any site whose level is buried in the valence band in one of these methods, and so may be too shallow. At 6 of those 20 sites it rests on a form that is shallow in r²SCAN, with a filled level over the conduction edge or within 0.3 eV of it, and half or more of such forms ionised in a larger cell of an In–Ga–Zn oxide.", "r²SCAN": -0.43, "HSE06": -0.92, "DD-PBE0": -1.63, "HISS": -1.42, "HSE06, relaxed": -1.11}], "agreement": {"margin": 0.13, "all methods": {"on_each_member's_sign": {"agree": 5, "disagree": 0}, "on_each_pair's_order": {"agree": 6, "disagree": 0, "too_close_to_tell": 4}}, "HSE06 against r²SCAN": {"on_each_member's_sign": {"agree": 5, "disagree": 0}, "on_each_pair's_order": {"agree": 6, "disagree": 0, "too_close_to_tell": 4}, "mean_difference": -0.454, "mean_absolute_difference_as_percent_of_the_mean_size": 152.3, "mean_absolute_difference_in_changes_between_members_as_percent_of_their_mean_size": 26.2}, "DD-PBE0 against r²SCAN": {"on_each_member's_sign": {"agree": 5, "disagree": 0}, "on_each_pair's_order": {"agree": 6, "disagree": 0, "too_close_to_tell": 4}, "mean_difference": -1.07, "mean_absolute_difference_as_percent_of_the_mean_size": 360.4, "mean_absolute_difference_in_changes_between_members_as_percent_of_their_mean_size": 70.2}, "HISS against r²SCAN": {"on_each_member's_sign": {"agree": 5, "disagree": 0}, "on_each_pair's_order": {"agree": 6, "disagree": 0, "too_close_to_tell": 4}, "mean_difference": -0.924, "mean_absolute_difference_as_percent_of_the_mean_size": 310.1, "mean_absolute_difference_in_changes_between_members_as_percent_of_their_mean_size": 50.0}, "HSE06, relaxed against r²SCAN": {"on_each_member's_sign": {"agree": 5, "disagree": 0}, "on_each_pair's_order": {"agree": 6, "disagree": 0, "too_close_to_tell": 4}, "mean_difference": -0.618, "mean_absolute_difference_as_percent_of_the_mean_size": 207.4, "mean_absolute_difference_in_changes_between_members_as_percent_of_their_mean_size": 26.2}}}, {"quantity": "the mean over sites of the barrier of the lowest hop found at charge +2 (the vacancy moves), in eV", "methods_and_checks": ["Plane-wave PAW DFT, in periodic amorphous cells of 52 to 72 metal atoms that a learned potential quenched and r²SCAN relaxed. r²SCAN found the structures, and the hybrids are single points there. DD-PBE0 has 1/ε∞ of exact exchange, and HISS is a double range-separated hybrid. \"HSE06, relaxed\" is no single point, but has each structure converged again in HSE06. At each charge DFT relaxed starting structures about the site, and for a full shell that stayed there a learned potential proposed more. The lowest form at the site was taken, which needn't be the lowest in the cell. Where hops were searched, it then settled, step by step, into any lower minimum that it reaches with its electrons kept, either over less than 0.2 eV or, if that minimum is no hop away, by a way no higher than its lowest hop. Values are for the settled form unless they say otherwise. A vacancy lies at that O site of the perfect film which is left over when all O are matched to those by the least movement, so it can move while trapped electrons stay on some of the same metals. An ionised one often settles at another site, and its main level then includes that move. Annealing, which wasn't done, would let an ionised one find lower sites and the glass close up further about it, and so raise its levels. Where no other start held two electrons, some moved metals or an O by 1 to 3 Å to make room for them, and how fast such a form arises is unknown. A hop moves an O or H by over 1.5 Å to another site, or changes what an H is bonded to. It keeps any trapped electrons at every minimum and saddle on its way, and in r²SCAN has a barrier back of at least 0.15 eV. Its barrier is r²SCAN's highest saddle over the start, with no zero-point energy or correction for images. Where it has several, those within 0.1 eV of that one were tested too, and some lower ones, as where its prefactor is large. Its rate adds the waiting time over any of them that lengthens the wait by a quarter or more in some method. An untested one may still be the slowest. A rate is along that one way, and counts no time in any minimum but the start. A hop's end may fall further. A single hop may be undone, so these aren't the activation energies of diffusion. A hop is a site's lowest of its sort in r²SCAN, even where the defect would sooner ionise. A site has no value where none of that sort was converged, and may have none where its search suggests a lower one, so those that have one needn't be typical. Nor has it one in a method in which the hop is shallow, with a filled level at its start or a counted saddle over the conduction edge or within 0.3 eV of it. Two sites of a cell that give the same values, as where they lead to one form, count once. The methods share their sites, so they can agree on a difference that is only the sites' scatter, and the margin is only about one standard error of a difference. A random sample of defects was repeated, across some tens of amorphous oxides of In or Sn with various other cations. Against the RPA at the same structures, 227 barriers differed by 14% of their mean in r²SCAN, 8% in HSE06, 7% in DD-PBE0 and 18% in HISS (root mean squares). On average r²SCAN's were 7% lower, and HISS's 7% higher. The following tests are of the same methods in amorphous In–Ga–Zn oxides, and not in this film. Converged again in cells eight times as large, in r²SCAN at the lower cutoff, 61 barriers moved by 0.10 eV (root mean square; 12% of their mean), and most where the defect rearranges the film widely. Nine more had saddles whose filled level lay over r²SCAN's conduction edge or within 0.3 eV of it, and at least four of those ionised. Even with their electrons kept at the defect, the nine fell by 25% on average (17% in HSE06 at those structures), and two by over 75%. Nothing that this method gives for defects in this film has been checked against measurements. Against six measured amorphous oxides with Sn or Mg, HSE06's gaps were on average 31% too narrow, and HISS's and DD-PBE0's 12 and 15% off (root mean squares). What follows is of the same method in oxides of In, Ga and Zn alone. We found no measured barrier or rate that is known to be this defect's, so these values are unchecked. Models of films' anneals and transistors' drift that were built on like calculations have missed their tests against measurements."], "members": [{"member": "In₂O₃, in cells of 150 atoms, cooled at 30 K/ps", "note": "Over 19 of 24 sites, with a standard error of about 0.07.", "r²SCAN": 0.59, "HSE06": 0.56, "DD-PBE0": 0.56, "HISS": 0.55, "HSE06, relaxed": 0.56}, {"member": "In:Sn = 9:1, in cells of 153 atoms, cooled at 30 K/ps", "note": "Over 21 of 24 sites, with a standard error of about 0.06.", "r²SCAN": 0.59, "HSE06": 0.59, "DD-PBE0": 0.59, "HISS": 0.62, "HSE06, relaxed": 0.58}, {"member": "In:Sn = 5:1, in cells of 155 atoms, cooled at 30 K/ps", "note": "Over 19 of 24 sites, with a standard error of about 0.10.", "r²SCAN": 0.67, "HSE06": 0.7, "DD-PBE0": 0.7, "HISS": 0.76, "HSE06, relaxed": 0.71}, {"member": "In:Sn = 1:1, in cells of 154 atoms, cooled at 30 K/ps", "note": "Over 10 of 12 sites, with a standard error of about 0.09.", "r²SCAN": 0.6, "HSE06": 0.64, "DD-PBE0": 0.64, "HISS": 0.74, "HSE06, relaxed": 0.64}, {"member": "SnO₂, in cells of 156 atoms, cooled at 30 K/ps", "note": "Over 21 of 24 sites, with a standard error of about 0.10.", "r²SCAN": 0.74, "HSE06": 0.76, "DD-PBE0": 0.76, "HISS": 0.79, "HSE06, relaxed": 0.75}], "agreement": {"margin": 0.14, "all methods": {"on_each_member's_sign": {"agree": 5, "disagree": 0}, "on_each_pair's_order": {"agree": 2, "disagree": 0, "too_close_to_tell": 8}}, "HSE06 against r²SCAN": {"on_each_member's_sign": {"agree": 5, "disagree": 0}, "on_each_pair's_order": {"agree": 2, "disagree": 0, "too_close_to_tell": 8}, "mean_difference": 0.012, "mean_absolute_difference_as_percent_of_the_mean_size": 3.8, "mean_absolute_difference_in_changes_between_members_as_percent_of_their_mean_size": null}, "DD-PBE0 against r²SCAN": {"on_each_member's_sign": {"agree": 5, "disagree": 0}, "on_each_pair's_order": {"agree": 2, "disagree": 0, "too_close_to_tell": 8}, "mean_difference": 0.012, "mean_absolute_difference_as_percent_of_the_mean_size": 3.8, "mean_absolute_difference_in_changes_between_members_as_percent_of_their_mean_size": null}, "HISS against r²SCAN": {"on_each_member's_sign": {"agree": 5, "disagree": 0}, "on_each_pair's_order": {"agree": 2, "disagree": 0, "too_close_to_tell": 8}, "mean_difference": 0.054, "mean_absolute_difference_as_percent_of_the_mean_size": 11.0, "mean_absolute_difference_in_changes_between_members_as_percent_of_their_mean_size": null}, "HSE06, relaxed against r²SCAN": {"on_each_member's_sign": {"agree": 5, "disagree": 0}, "on_each_pair's_order": {"agree": 2, "disagree": 0, "too_close_to_tell": 8}, "mean_difference": 0.01, "mean_absolute_difference_as_percent_of_the_mean_size": 4.1, "mean_absolute_difference_in_changes_between_members_as_percent_of_their_mean_size": null}}}, {"quantity": "the mean over sites of log10 of the rate per second of the lowest hop found at charge +2 (the vacancy moves), at 400 °C", "methods_and_checks": ["Plane-wave PAW DFT, in periodic amorphous cells of 52 to 72 metal atoms that a learned potential quenched and r²SCAN relaxed. r²SCAN found the structures, and the hybrids are single points there. DD-PBE0 has 1/ε∞ of exact exchange, and HISS is a double range-separated hybrid. \"HSE06, relaxed\" is no single point, but has each structure converged again in HSE06. At each charge DFT relaxed starting structures about the site, and for a full shell that stayed there a learned potential proposed more. The lowest form at the site was taken, which needn't be the lowest in the cell. Where hops were searched, it then settled, step by step, into any lower minimum that it reaches with its electrons kept, either over less than 0.2 eV or, if that minimum is no hop away, by a way no higher than its lowest hop. Values are for the settled form unless they say otherwise. A vacancy lies at that O site of the perfect film which is left over when all O are matched to those by the least movement, so it can move while trapped electrons stay on some of the same metals. An ionised one often settles at another site, and its main level then includes that move. Annealing, which wasn't done, would let an ionised one find lower sites and the glass close up further about it, and so raise its levels. Where no other start held two electrons, some moved metals or an O by 1 to 3 Å to make room for them, and how fast such a form arises is unknown. A hop moves an O or H by over 1.5 Å to another site, or changes what an H is bonded to. It keeps any trapped electrons at every minimum and saddle on its way, and in r²SCAN has a barrier back of at least 0.15 eV. Its barrier is r²SCAN's highest saddle over the start, with no zero-point energy or correction for images. Where it has several, those within 0.1 eV of that one were tested too, and some lower ones, as where its prefactor is large. Its rate adds the waiting time over any of them that lengthens the wait by a quarter or more in some method. An untested one may still be the slowest. A rate is along that one way, and counts no time in any minimum but the start. A hop's end may fall further. A single hop may be undone, so these aren't the activation energies of diffusion. A hop is a site's lowest of its sort in r²SCAN, even where the defect would sooner ionise. A site has no value where none of that sort was converged, and may have none where its search suggests a lower one, so those that have one needn't be typical. Nor has it one in a method in which the hop is shallow, with a filled level at its start or a counted saddle over the conduction edge or within 0.3 eV of it. Rates are from harmonic transition-state theory with quantum modes and no thermal expansion, times Skodje and Truhlar's tunnelling factor for a parabolic barrier. A prefactor is one saddle's rate divided by exp(−barrier/kT), so it includes the zero-point energy, which the barrier leaves out. Every method's rate has r²SCAN's prefactor, in which any other mode within 15 cm⁻¹ of zero counts as 15. Two sites of a cell that give the same values, as where they lead to one form, count once. The methods share their sites, so they can agree on a difference that is only the sites' scatter, and the margin is only about one standard error of a difference. A random sample of defects was repeated, across some tens of amorphous oxides of In or Sn with various other cations. Against the RPA at the same structures, 227 barriers differed by 14% of their mean in r²SCAN, 8% in HSE06, 7% in DD-PBE0 and 18% in HISS (root mean squares). On average r²SCAN's were 7% lower, and HISS's 7% higher. The following tests are of the same methods in amorphous In–Ga–Zn oxides, and not in this film. Converged again in cells eight times as large, in r²SCAN at the lower cutoff, 61 barriers moved by 0.10 eV (root mean square; 12% of their mean), and most where the defect rearranges the film widely. Nine more had saddles whose filled level lay over r²SCAN's conduction edge or within 0.3 eV of it, and at least four of those ionised. Even with their electrons kept at the defect, the nine fell by 25% on average (17% in HSE06 at those structures), and two by over 75%. Nothing that this method gives for defects in this film has been checked against measurements. Against six measured amorphous oxides with Sn or Mg, HSE06's gaps were on average 31% too narrow, and HISS's and DD-PBE0's 12 and 15% off (root mean squares). What follows is of the same method in oxides of In, Ga and Zn alone. We found no measured barrier or rate that is known to be this defect's, so these values are unchecked. Models of films' anneals and transistors' drift that were built on like calculations have missed their tests against measurements."], "members": [{"member": "In₂O₃, in cells of 150 atoms, cooled at 30 K/ps", "note": "Over 20 of 24 sites, with a standard error of about 0.55.", "r²SCAN": 8.0, "HSE06": 8.2, "DD-PBE0": 8.2, "HISS": 8.1, "HSE06, relaxed": 8.2}, {"member": "In:Sn = 9:1, in cells of 153 atoms, cooled at 30 K/ps", "note": "Over 21 of 24 sites, with a standard error of about 0.41. At 1 of the 24 sites the hop is too fast for the theory in some method, and the mean takes its formula's rate all the same, up to kT/h.", "r²SCAN": 8.7, "HSE06": 8.7, "DD-PBE0": 8.7, "HISS": 8.5, "HSE06, relaxed": 8.8}, {"member": "In:Sn = 5:1, in cells of 155 atoms, cooled at 30 K/ps", "note": "Over 19 of 24 sites, with a standard error of about 0.61.", "r²SCAN": 7.7, "HSE06": 7.5, "DD-PBE0": 7.5, "HISS": 7.0, "HSE06, relaxed": 7.4}, {"member": "In:Sn = 1:1, in cells of 154 atoms, cooled at 30 K/ps", "note": "Over 9 of 12 sites, with a standard error of about 0.67.", "r²SCAN": 8.6, "HSE06": 8.2, "DD-PBE0": 8.2, "HISS": 7.4, "HSE06, relaxed": 8.2}, {"member": "SnO₂, in cells of 156 atoms, cooled at 30 K/ps", "note": "Over 21 of 24 sites, with a standard error of about 0.65. At 1 of the 24 sites the hop is too fast for the theory in some method, and the mean takes its formula's rate all the same, up to kT/h.", "r²SCAN": 7.4, "HSE06": 7.2, "DD-PBE0": 7.2, "HISS": 6.9, "HSE06, relaxed": 7.2}], "agreement": {"margin": 0.95, "all methods": {"on_each_member's_sign": {"agree": 5, "disagree": 0}, "on_each_pair's_order": {"agree": 2, "disagree": 0, "too_close_to_tell": 8}}, "HSE06 against r²SCAN": {"on_each_member's_sign": {"agree": 5, "disagree": 0}, "on_each_pair's_order": {"agree": 3, "disagree": 0, "too_close_to_tell": 7}, "mean_difference": -0.12, "mean_absolute_difference_as_percent_of_the_mean_size": 2.5, "mean_absolute_difference_in_changes_between_members_as_percent_of_their_mean_size": null}, "DD-PBE0 against r²SCAN": {"on_each_member's_sign": {"agree": 5, "disagree": 0}, "on_each_pair's_order": {"agree": 3, "disagree": 0, "too_close_to_tell": 7}, "mean_difference": -0.12, "mean_absolute_difference_as_percent_of_the_mean_size": 2.5, "mean_absolute_difference_in_changes_between_members_as_percent_of_their_mean_size": null}, "HISS against r²SCAN": {"on_each_member's_sign": {"agree": 5, "disagree": 0}, "on_each_pair's_order": {"agree": 2, "disagree": 0, "too_close_to_tell": 8}, "mean_difference": -0.5, "mean_absolute_difference_as_percent_of_the_mean_size": 6.7, "mean_absolute_difference_in_changes_between_members_as_percent_of_their_mean_size": null}, "HSE06, relaxed against r²SCAN": {"on_each_member's_sign": {"agree": 5, "disagree": 0}, "on_each_pair's_order": {"agree": 3, "disagree": 0, "too_close_to_tell": 7}, "mean_difference": -0.12, "mean_absolute_difference_as_percent_of_the_mean_size": 3.0, "mean_absolute_difference_in_changes_between_members_as_percent_of_their_mean_size": null}}}, {"quantity": "the mean over sites of the barrier of the lowest hop found at charge 0 (the vacancy moves), in eV", "methods_and_checks": ["Plane-wave PAW DFT, in periodic amorphous cells of 52 to 72 metal atoms that a learned potential quenched and r²SCAN relaxed. r²SCAN found the structures, and the hybrids are single points there. DD-PBE0 has 1/ε∞ of exact exchange, and HISS is a double range-separated hybrid. \"HSE06, relaxed\" is no single point, but has each structure converged again in HSE06. At each charge DFT relaxed starting structures about the site, and for a full shell that stayed there a learned potential proposed more. The lowest form at the site was taken, which needn't be the lowest in the cell. Where hops were searched, it then settled, step by step, into any lower minimum that it reaches with its electrons kept, either over less than 0.2 eV or, if that minimum is no hop away, by a way no higher than its lowest hop. Values are for the settled form unless they say otherwise. A vacancy lies at that O site of the perfect film which is left over when all O are matched to those by the least movement, so it can move while trapped electrons stay on some of the same metals. An ionised one often settles at another site, and its main level then includes that move. Annealing, which wasn't done, would let an ionised one find lower sites and the glass close up further about it, and so raise its levels. Where no other start held two electrons, some moved metals or an O by 1 to 3 Å to make room for them, and how fast such a form arises is unknown. A hop moves an O or H by over 1.5 Å to another site, or changes what an H is bonded to. It keeps any trapped electrons at every minimum and saddle on its way, and in r²SCAN has a barrier back of at least 0.15 eV. Its barrier is r²SCAN's highest saddle over the start, with no zero-point energy or correction for images. Where it has several, those within 0.1 eV of that one were tested too, and some lower ones, as where its prefactor is large. Its rate adds the waiting time over any of them that lengthens the wait by a quarter or more in some method. An untested one may still be the slowest. A rate is along that one way, and counts no time in any minimum but the start. A hop's end may fall further. A single hop may be undone, so these aren't the activation energies of diffusion. A hop is a site's lowest of its sort in r²SCAN, even where the defect would sooner ionise. A site has no value where none of that sort was converged, and may have none where its search suggests a lower one, so those that have one needn't be typical. Nor has it one in a method in which the hop is shallow, with a filled level at its start or a counted saddle over the conduction edge or within 0.3 eV of it. Two sites of a cell that give the same values, as where they lead to one form, count once. The methods share their sites, so they can agree on a difference that is only the sites' scatter, and the margin is only about one standard error of a difference. A random sample of defects was repeated, across some tens of amorphous oxides of In or Sn with various other cations. Against the RPA at the same structures, 227 barriers differed by 14% of their mean in r²SCAN, 8% in HSE06, 7% in DD-PBE0 and 18% in HISS (root mean squares). On average r²SCAN's were 7% lower, and HISS's 7% higher. The following tests are of the same methods in amorphous In–Ga–Zn oxides, and not in this film. Converged again in cells eight times as large, in r²SCAN at the lower cutoff, 61 barriers moved by 0.10 eV (root mean square; 12% of their mean), and most where the defect rearranges the film widely. Nine more had saddles whose filled level lay over r²SCAN's conduction edge or within 0.3 eV of it, and at least four of those ionised. Even with their electrons kept at the defect, the nine fell by 25% on average (17% in HSE06 at those structures), and two by over 75%. Nothing that this method gives for defects in this film has been checked against measurements. Against six measured amorphous oxides with Sn or Mg, HSE06's gaps were on average 31% too narrow, and HISS's and DD-PBE0's 12 and 15% off (root mean squares). What follows is of the same method in oxides of In, Ga and Zn alone. We found no measured barrier or rate that is known to be this defect's, so these values are unchecked. Models of films' anneals and transistors' drift that were built on like calculations have missed their tests against measurements."], "members": [{"member": "In:Sn = 5:1, in cells of 155 atoms, cooled at 30 K/ps", "note": "Over 5 of 24 sites, with a standard error of about 0.17. In r²SCAN the defect would probably ionise first at 5 of them, and the hop is shallow at 5 of them, where a larger cell would probably lower its barrier.", "DD-PBE0": 2.33}, {"member": "SnO₂, in cells of 156 atoms, cooled at 30 K/ps", "note": "Over 6 of 24 sites, with a standard error of about 0.22. In r²SCAN the defect would probably ionise first at 6 of them, and the hop is shallow at 4 of them, where a larger cell would probably lower its barrier.", "DD-PBE0": 2.16}]}, {"quantity": "the mean over sites of log10 of the rate per second of the lowest hop found at charge 0 (the vacancy moves), at 400 °C", "methods_and_checks": ["Plane-wave PAW DFT, in periodic amorphous cells of 52 to 72 metal atoms that a learned potential quenched and r²SCAN relaxed. r²SCAN found the structures, and the hybrids are single points there. DD-PBE0 has 1/ε∞ of exact exchange, and HISS is a double range-separated hybrid. \"HSE06, relaxed\" is no single point, but has each structure converged again in HSE06. At each charge DFT relaxed starting structures about the site, and for a full shell that stayed there a learned potential proposed more. The lowest form at the site was taken, which needn't be the lowest in the cell. Where hops were searched, it then settled, step by step, into any lower minimum that it reaches with its electrons kept, either over less than 0.2 eV or, if that minimum is no hop away, by a way no higher than its lowest hop. Values are for the settled form unless they say otherwise. A vacancy lies at that O site of the perfect film which is left over when all O are matched to those by the least movement, so it can move while trapped electrons stay on some of the same metals. An ionised one often settles at another site, and its main level then includes that move. Annealing, which wasn't done, would let an ionised one find lower sites and the glass close up further about it, and so raise its levels. Where no other start held two electrons, some moved metals or an O by 1 to 3 Å to make room for them, and how fast such a form arises is unknown. A hop moves an O or H by over 1.5 Å to another site, or changes what an H is bonded to. It keeps any trapped electrons at every minimum and saddle on its way, and in r²SCAN has a barrier back of at least 0.15 eV. Its barrier is r²SCAN's highest saddle over the start, with no zero-point energy or correction for images. Where it has several, those within 0.1 eV of that one were tested too, and some lower ones, as where its prefactor is large. Its rate adds the waiting time over any of them that lengthens the wait by a quarter or more in some method. An untested one may still be the slowest. A rate is along that one way, and counts no time in any minimum but the start. A hop's end may fall further. A single hop may be undone, so these aren't the activation energies of diffusion. A hop is a site's lowest of its sort in r²SCAN, even where the defect would sooner ionise. A site has no value where none of that sort was converged, and may have none where its search suggests a lower one, so those that have one needn't be typical. Nor has it one in a method in which the hop is shallow, with a filled level at its start or a counted saddle over the conduction edge or within 0.3 eV of it. Rates are from harmonic transition-state theory with quantum modes and no thermal expansion, times Skodje and Truhlar's tunnelling factor for a parabolic barrier. A prefactor is one saddle's rate divided by exp(−barrier/kT), so it includes the zero-point energy, which the barrier leaves out. Every method's rate has r²SCAN's prefactor, in which any other mode within 15 cm⁻¹ of zero counts as 15. Two sites of a cell that give the same values, as where they lead to one form, count once. The methods share their sites, so they can agree on a difference that is only the sites' scatter, and the margin is only about one standard error of a difference. A random sample of defects was repeated, across some tens of amorphous oxides of In or Sn with various other cations. Against the RPA at the same structures, 227 barriers differed by 14% of their mean in r²SCAN, 8% in HSE06, 7% in DD-PBE0 and 18% in HISS (root mean squares). On average r²SCAN's were 7% lower, and HISS's 7% higher. The following tests are of the same methods in amorphous In–Ga–Zn oxides, and not in this film. Converged again in cells eight times as large, in r²SCAN at the lower cutoff, 61 barriers moved by 0.10 eV (root mean square; 12% of their mean), and most where the defect rearranges the film widely. Nine more had saddles whose filled level lay over r²SCAN's conduction edge or within 0.3 eV of it, and at least four of those ionised. Even with their electrons kept at the defect, the nine fell by 25% on average (17% in HSE06 at those structures), and two by over 75%. Nothing that this method gives for defects in this film has been checked against measurements. Against six measured amorphous oxides with Sn or Mg, HSE06's gaps were on average 31% too narrow, and HISS's and DD-PBE0's 12 and 15% off (root mean squares). What follows is of the same method in oxides of In, Ga and Zn alone. We found no measured barrier or rate that is known to be this defect's, so these values are unchecked. Models of films' anneals and transistors' drift that were built on like calculations have missed their tests against measurements."], "members": [{"member": "In:Sn = 5:1, in cells of 155 atoms, cooled at 30 K/ps", "note": "Over 5 of 24 sites, with a standard error of about 1.25. In r²SCAN the defect would probably ionise first at 5 of them, and the hop is shallow at 5 of them, where a larger cell would probably lower its barrier.", "DD-PBE0": -3.8}, {"member": "SnO₂, in cells of 156 atoms, cooled at 30 K/ps", "note": "Over 6 of 24 sites, with a standard error of about 1.71. In r²SCAN the defect would probably ionise first at 6 of them, and the hop is shallow at 4 of them, where a larger cell would probably lower its barrier.", "DD-PBE0": -2.2}]}]}